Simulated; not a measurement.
{"title": "Selective deposition: RuO₄ [ruthenium tetroxide] on a layer of the inhibitor BuNH₂ [butylamine] on amorphous Si₃N₄ with 4.3 NH₂ and 4.3 NH per nm²", "layer": {"each_molecule_binds_by": "BuNH₂ → C₄H₁₁N*", "note": "The layer is taken as given here, whether or not it would form and last at a process's temperature."}, "notation": "A star marks what is bound to the surface, and an inhibitor's group is written as its formula in square brackets.", "series": [{"series": "Selective deposition: RuO₄ [ruthenium tetroxide] on a layer of BuNH₂ [butylamine] on each surface", "what_changes": "the surface"}, {"series": "Selective deposition: each precursor on a layer of BuNH₂ [butylamine] on amorphous Si₃N₄ with 4.3 NH₂ and 4.3 NH per nm²", "what_changes": "the precursor"}, {"series": "Selective deposition: RuO₄ [ruthenium tetroxide] on a layer of each inhibitor on amorphous Si₃N₄ with 4.3 NH₂ and 4.3 NH per nm²", "what_changes": "the inhibitor"}], "method": {"slab": "The slab was cut from a glass that learned NEP potentials quenched from the melt, and that r²SCAN+rVV10 relaxed to zero stress. Its lower part is held, and the cut bonds there are capped with H. The learned PET-MAD-S 1.6 annealed both the glass and the slab's top, and r²SCAN+rVV10 then chose among several forms. Learned potentials proposed the layer's packing. For this record DFT relaxed all but the 39 held atoms of the slab's 137 (Si₃₁C₈H₅₀N₄₈), in a periodic cell of 10.73 by 10.87 Å at 87° (1.16 nm²) that is 27.5 Å high. Those atoms and that height are the full layer's.", "dft": "Plane-wave PAW DFT, with a cutoff of 540 eV (around which the plane waves fade out), the Γ point alone, Gaussian smearing of 0.01 eV and a dipole correction. Each gas is one molecule in a box, at the same cutoff. Structures were converged on r²SCAN+rVV10's own forces, to 0.05 eV/Å, or at worst 0.1, unless a doubt says otherwise, by our optimiser, in which a learned potential only chooses the next point. Each energy is then a single point with a search for lower electronic states, magnetic ones included. The values in HSE06-D3(BJ), optB88-vdW and rev-vdW-DF2 are such single points on r²SCAN+rVV10's structures, and not those methods' own minima or saddles.", "search": "The structures were proposed by the potential PET-MAD (PET-MAD-S 1.6, learned from r²SCAN without spin), with D3(BJ) added. For binding, the whole precursor was dropped on the layer from up to 32 starts, and the lowest were briefly annealed with the layer. A reaction's own start counts as bound too, unless the potential's way in to it has a hump that would hinder it. A lower start behind such a hump is noted, or listed as a reaction if it binds by over 1.8 eV. Each search's energies count from the lowest, in DFT, of a few forms of the layer alone, among them any lower one that it had itself made. These reactions were searched, unless a note says otherwise: the sort that is fastest on the clean face and up to two others, at the roomiest places that the layer leaves, and the likeliest of a few sorts of attack on the inhibitor. For each, the precursor was lowered into the layer from up to 32 starts, held with its bonds half made, and annealed. The lowest structures were climbed to saddles, or scanned along those bonds. Where the top was low, the precursor was also drawn back out by stages, to look for a higher point on its way in. DFT then converged the best path's top and its products, but didn't follow the path between them. A saddle has a negative curvature in DFT along the reacting bonds, and may have soft unstable motions besides. Where none was reached, the top is a structure that springs held, without the springs' energy, which can lie above or below the true saddle. Where the way in has a top too, the values are for the one whose free energy at 500 K is estimated to be higher, and each rate takes whichever is higher by its own method and temperature. A second learned potential also annealed some of the best structures, and its structure is used where DFT found that clearly lower. A lower pose or path, or another reaction altogether, may exist.", "warnings": "The optimiser's points go through the program's interface for dynamics, which can warn of a trajectory's energy whenever the search jumps to an unrelated structure. A real change of electronic state at a given structure shows against its single point, and is then listed as a doubt.", "states": "All of these are r²SCAN+rVV10's, unless a key names another method. An atom's number is its place in the cell, and a bonded neighbour is any atom within about 1.3 times the sum of the covalent radii, which at a saddle can be a mere contact. Energies count from the surface before the step, with any arriving gas far away. Atoms' moments are Hirshfeld's. A slab's gap and edges are those of the whole thin slab at its k-points, surface states and underside included, so they aren't the material's own. The dipole is the whole cell's, and is positive where its positive end is on top. The room above a site is the mean distance to the inhibitors' nearest heavy atom from points 1.5, 3 and 4.5 Å above it, each counted up to 6 Å. Positions are those of the precursor and the atoms that hold it, with the vacuum along +z.", "rates": "Rates are by transition-state theory, from each named method's energies on r²SCAN+rVV10's structures, with a value for each temperature. The spread is the range of the methods' logarithms. rev-vdW-DF2 and optB88-vdW are close kin, so their agreement shows little. Gases are ideal, with their translation, rigid rotation, symmetry number and spin. Calculated vibrations are r²SCAN+rVV10's harmonic ones, of the whole molecule and of the surface's light atoms that it engages. A small imaginary one counts as real, and any under 50 cm⁻¹ is raised to that. Vibrations from the clean face are r²SCAN+rVV10's harmonic ones for the same sort of state without the inhibitor, so they leave out any entropy that crowding takes. Estimated vibrations come from a rule of ours, which turns a gas's rigid motions into soft vibrations and is fitted to calculated ones, so their prefactors are only typical ones. On 919 calculated states, most of them outside that fit, it misses the free energy's thermal part by 12% on average (about 13-fold in a rate at 280 °C), and by far more with bulky ligands, so it's shifted to match a like calculated state where there is one. Every site is taken to cover 0.2 nm², to match the calculated one, to ignore its neighbours and to trap each molecule that strikes it while it's empty. Desorption follows from that by detailed balance. “At once” marks a constant over kT/h, about 10¹³ s⁻¹, where this theory fails and no spread is given. A reaction's rate is how fast an unreacted site is converted for good, if that were its only reaction. A product can fall back until its by-product leaves, or until a further step uses it up, which is assumed to take a second. Only the time that a site spends unreacted is counted, so a rate can exceed that step's. The rate includes the wait for a molecule, so it can't exceed the collisions, and methods that all reach that limit may still differ on the barrier. Tunnelling, other conformers and a weakly bound molecule's free gliding are left out, so the spread isn't the whole error. These are single steps on an ideal face, and not rates of growth."}, "known_errors": ["This method's transition states missed our check against measurements: r²SCAN+rVV10 put 18 of 19, mostly of small molecules on silicon and metals, lower against the gas than experiments do, and was off by 0.38 eV on average (76% of their mean size, or 3.7 decades in a rate at 250 °C), and rev-vdW-DF2 by 0.30 eV (59%). A second check judged r²SCAN+rVV10's mean errors by pass marks that we fixed beforehand. Its measurements are mostly of small molecules, and its desorptions mostly of weakly bound ones, near 200 K. The 55 free-energy barriers to desorption from metals were 22% off, mostly too high, which passes, but is no better than guessing one value for all (rev-vdW-DF2 was 30% off, mostly too low, and misses). Without Au and Ag r²SCAN+rVV10's error is 32%, which would miss. The 31 on bare oxides and graphite were 18% off, which passes (rev-vdW-DF2 was 29% off, and misses). The 20 prefactors of desorption were 1.5 decades off, mostly too high, which only just passes, but is no better than guessing one value for all. The 16 free-energy barriers to a first reaction on metals were 26% off, mostly too low, which misses (rev-vdW-DF2 was 26% off, mostly too low, and misses). The 14 free-energy barriers to a layer's decomposition on metals were 51% off, mostly too high, which misses, and is no better than guessing one value for all (rev-vdW-DF2 was 50% off, and misses). The worst was four times too high, in a perfect layer that left its fragments no free site, and 3 more layers gave no value. The 10 chances that a precursor reacts at a collision were 4.2 decades off, too high in 8, which misses, and is no better than guessing one value for all (rev-vdW-DF2 was 4.0 decades off, too high in 8, and misses). About half of those references are our estimates from the dose that saturates a face, whereas the calculation is for its best site. The 12 chances that H₂ or CH₄ reacts at a collision with a metal were 1.6 decades off, too high in 12, which passes (rev-vdW-DF2 was 1.0 decades off, too high in 10, and passes). The 43 full layers' densities were 27% off, which misses. On metals the outcome was right for 42 of 43 molecules that react on heating, and 18 of 27 that leave whole, which misses. Another 5 of its slowest cases hadn't ended. No rate was checked for a precursor of Mo, Ru or Hf, on a native oxide, or for any precursor on a layer.", "The layer is one packing in a small periodic cell, on an ideal slab, and a missing molecule repeats in every cell. A real layer has a range of gaps, and boundaries and dirt, and can spread aside to make room. A co-reactant can also change it, as by hydrolysing a silane's remaining ligands. So these numbers don't say whether a real film grows. No barrier in a layer has been checked against a measurement.", "Forty cases on layers were searched again, from another seed and with twice the effort. In r²SCAN+rVV10, 76 bound states moved by 0.06 eV on average (5% of the binding), and three were lower by 0.2 to 0.9 eV. 126 reactions' tops moved by 0.15 eV (13% of their mean distance from the gas's level): 12 were lower by 0.2 to 1.3 eV, and 14 higher by 0.2 to 1.0. So the fastest rate at 250 °C moved over a hundredfold on 17 of 75 faces. Both searches share their potentials and their rules for sites, and can miss the same path.", "Outside the rates, energies are electronic ones, extrapolated to no smearing, with no zero-point, thermal or entropy terms and no spin–orbit coupling. They hold for this slab and coverage, and the slab's size wasn't varied for this case.", "These are calculated steps on ideal slabs, and no forecast of whether or where a film grows, even where the methods agree. A rule that we built on such steps called 22 of 50 published cases of selective deposition rightly (44%), where always saying “no selectivity” gets 25.", "The Si₃N₄ slab isn't in its lowest form. The values here count from the slab as it was prepared, unless they say otherwise."], "doubts": ["This is one patch of 1.2 nm² of one glass, whose sites differ from each other and from other patches'. Its top has tetrahedra that share an edge, which may be unusually reactive."], "on_the_full_layer": {"the_layer_alone": {"room_above_the_roomiest_site_Å": 4.1, "gap_eV": {"r²SCAN+rVV10": 3.35, "HSE06-D3(BJ)": 3.76}, "band_edges_from_the_vacuum_eV": {"r²SCAN+rVV10": {"highest_filled": -3.84, "lowest_empty": -0.49}, "HSE06-D3(BJ)": {"highest_filled": -4.42, "lowest_empty": -0.66}}, "dipole_e_Å": 0.84}, "binding": {"doubts": ["Some of these results are doubtful; see the notes after them."], "value": {"quantity": "adsorption energy of the whole precursor, which is negative where it binds", "eV": {"r²SCAN+rVV10": -1.27, "HSE06-D3(BJ)": -1.08, "optB88-vdW": -1.34, "rev-vdW-DF2": -1.1}, "agreement": "The slab's 4 methods with dispersion agree on the sign, and span 0.26 eV, or 20% of r²SCAN+rVV10's value."}, "held_by": "the charge that it has traded with the surface, with hydrogen bonding of its O to an inhibitor's H and hydrogen bonding of its O to the face's H", "shortest_distances_Å": {"its O to the face's H": 2.15, "its O to an inhibitor's H": 1.89}, "height_of_its_Ru_above_the_undisturbed_layer's_highest_heavy_atom_Å": -0.6, "bader_charge_of_the_bound_molecule_e": -0.67, "notes_on_the_results": {"doubts": ["The bound precursor is partly or wholly an ion, with no bond to the face or the layer. Such ions repel, so this binding holds only for about one to a cell, and doesn't show that they would fill the sites."]}}, "reactions": [{"sort": "a reaction in which the face's Si–N bond parts", "equation": "RuO₄ → RuO₄*, with new covalent bonds"}, {"sort": "an attack at a C–H bond of the inhibitor's, whose carbon is bonded to C", "equation": "[C₄H₁₀N]H* + RuO₄ → [C₄H₁₀N]ORuO₂(OH)*", "outcome": "DFT converged a saddle, which in the learned potential leads from the whole precursor to the products. On the way in between the inhibitors, the potential found no hump that lay above both its own top of the reaction and a level 1.1 eV under the gas.", "values": [{"quantity": "energy of the saddle, from the layer and the gas apart", "eV": {"r²SCAN+rVV10": -0.28, "HSE06-D3(BJ)": -0.04, "optB88-vdW": -0.28, "rev-vdW-DF2": -0.12}, "agreement": "The slab's 4 methods with dispersion agree on the sign, and span 0.24 eV, or 86% of r²SCAN+rVV10's value."}, {"quantity": "barrier, from the bound precursor to the saddle", "eV": {"r²SCAN+rVV10": 0.98, "HSE06-D3(BJ)": 1.04, "optB88-vdW": 1.05, "rev-vdW-DF2": 0.97}, "agreement": "The slab's 4 methods with dispersion span 0.08 eV, or 8% of r²SCAN+rVV10's value."}, {"quantity": "reaction energy with all the products on the surface, from the layer and the gas apart", "eV": {"r²SCAN+rVV10": -2.32, "HSE06-D3(BJ)": -2.9, "optB88-vdW": -1.98, "rev-vdW-DF2": -1.82}, "agreement": "The slab's 4 methods with dispersion agree on the sign, and span 1.08 eV, or 47% of r²SCAN+rVV10's value."}], "notes": ["HSE06-D3(BJ)'s values are less sure, since the program warned of the reaction's top (gap may close).", "optB88-vdW's values are less sure, since the program warned of the reaction's top (changed order).", "rev-vdW-DF2's values are less sure, since the program warned of the reaction's top (changed order)."], "states": [{"state": "the reaction's top", "energy_eV": -0.28, "lengths_Å": {"H131–O139": 1.17, "C123–O140": 2.79, "C123–H131": 1.39}, "height_of_its_Ru_above_the_undisturbed_layer's_highest_heavy_atom_Å": -0.9, "bonded_neighbours_Å": {"C123": "H130 1.08, H131 1.39, C122 1.50, C124 1.51", "H131": "O139 1.17, C123 1.39", "O139": "H131 1.17, Ru138 1.83", "O140": "Ru138 1.75"}, "bader_charges_e": {"C123": -0.09, "H131": 0.38, "O139": -0.84, "O140": -0.84}, "moments_muB": {"cell": 0.0, "Ru138": 0.56, "C123": -0.26, "N50": -0.21, "O142": 0.17}, "gap_eV": {"r²SCAN+rVV10": 0.03, "HSE06-D3(BJ)": 0.09}, "dipole_e_Å": 0.3}, {"state": "the products on the surface", "energy_eV": -2.32, "lengths_Å": {"H131–O139": 0.96, "C123–O140": 1.44, "C123–H131": 3.82}, "height_of_its_Ru_above_the_undisturbed_layer's_highest_heavy_atom_Å": -0.9, "bonded_neighbours_Å": {"C123": "H130 1.09, O140 1.44, C122 1.52, C124 1.54", "H131": "O139 0.96", "O139": "H131 0.96, Ru138 1.94", "O140": "C123 1.44, Ru138 1.90"}, "bader_charges_e": {"C123": 0.51, "H131": 0.55, "O139": -1.04, "O140": -1.01}, "gap_eV": {"r²SCAN+rVV10": 0.03, "HSE06-D3(BJ)": 0.83}, "dipole_e_Å": 0.64}]}], "not_searched": ["The clean face's reaction N–H* + RuO₄ → N–RuO₃(OH)* wasn't searched here."], "rates": {"celsius": [150, 250, 350], "gas_pressure_Pa": 10, "log10_collisions_with_a_site_per_second": [4.3, 4.3, 4.2], "the_whole_molecule": {"vibrations": "estimated", "entropy_of_adsorption_J_per_mol_K_at_250_C_and_1_bar": -141, "desorption": {"log10_prefactor_per_second_at_250_C": 15.4, "arrhenius_activation_energy_eV_at_250_C": {"r²SCAN+rVV10": 1.15, "rev-vdW-DF2": 0.99, "optB88-vdW": 1.23, "HSE06-D3(BJ)": 0.97}, "log10_rate_constant_per_second": {"r²SCAN+rVV10": [1.7, 4.3, 6.1], "rev-vdW-DF2": [3.6, 5.9, 7.4], "optB88-vdW": [0.8, 3.6, 5.5], "HSE06-D3(BJ)": [3.8, 6.1, 7.5], "spread": [3.0, 2.5, 2.0]}}, "log10_share_of_sites_taken_if_it_did_not_react": {"r²SCAN+rVV10": [0.0, -0.3, -1.9], "rev-vdW-DF2": [-0.1, -1.7, -3.2], "optB88-vdW": [0.0, -0.1, -1.3], "HSE06-D3(BJ)": [-0.1, -1.8, -3.3], "spread": [0.1, 1.7, 2.0]}}, "reactions": [{"equation": "RuO₄ → RuO₄*, with new covalent bonds"}, {"equation": "[C₄H₁₀N]H* + RuO₄ → [C₄H₁₀N]ORuO₂(OH)*, where the inhibitor's group is in square brackets", "vibrations": "calculated and estimated", "over_its_transition_state_from_the_bound_molecule": {"log10_prefactor_per_second_at_250_C": 11.3, "arrhenius_activation_energy_eV_at_250_C": {"r²SCAN+rVV10": 0.83, "rev-vdW-DF2": 0.82, "optB88-vdW": 0.9, "HSE06-D3(BJ)": 0.88}, "log10_rate_constant_per_second": {"r²SCAN+rVV10": [1.5, 3.4, 4.6], "rev-vdW-DF2": [1.6, 3.4, 4.7], "optB88-vdW": [0.6, 2.7, 4.1], "HSE06-D3(BJ)": [0.8, 2.8, 4.2], "spread": [1.0, 0.7, 0.6]}}, "log10_reverse_rate_constant_per_second": {"r²SCAN+rVV10": [-11.0, -6.4, -3.2], "rev-vdW-DF2": [-6.9, -3.1, -0.5], "optB88-vdW": [-6.9, -3.0, -0.4], "HSE06-D3(BJ)": [-20.7, -14.2, -9.8], "spread": [13.8, 11.2, 9.4]}, "log10_chance_that_a_colliding_molecule_reacts_before_it_leaves": {"r²SCAN+rVV10": [-0.4, -1.0, -1.4], "rev-vdW-DF2": [-2.1, -2.5, -2.8], "optB88-vdW": [-0.4, -1.0, -1.6], "HSE06-D3(BJ)": [-3.0, -3.2, -3.4], "spread": [2.6, 2.2, 2.0]}, "log10_rate_per_site_per_second_if_it_were_the_only_reaction": {"r²SCAN+rVV10": [1.5, 3.0, 2.8], "rev-vdW-DF2": [1.5, 1.8, 1.4], "optB88-vdW": [0.6, 2.6, 2.6], "HSE06-D3(BJ)": [0.7, 1.0, 0.9], "spread": [0.9, 2.0, 1.9]}}]}}, "on_the_layer_with_one_molecule_missing": {"doubts": ["Some of these results are doubtful; see the notes after them."], "the_layer_alone": {"room_above_the_roomiest_site_Å": 5.8, "gap_eV": {"r²SCAN+rVV10": 3.78, "HSE06-D3(BJ)": 4.31}, "band_edges_from_the_vacuum_eV": {"r²SCAN+rVV10": {"highest_filled": -4.38, "lowest_empty": -0.6}, "HSE06-D3(BJ)": {"highest_filled": -4.97, "lowest_empty": -0.66}}, "dipole_e_Å": 0.58}, "binding": {"doubts": ["Some of these results are doubtful; see the notes after them."], "value": {"quantity": "adsorption energy of the whole precursor, which is negative where it binds", "eV": {"r²SCAN+rVV10": -0.96, "HSE06-D3(BJ)": -0.79, "optB88-vdW": -1.02, "rev-vdW-DF2": -0.85}, "agreement": "The slab's 4 methods with dispersion agree on the sign, and span 0.23 eV, or 24% of r²SCAN+rVV10's value."}, "held_by": "the charge that it has traded with the surface, with hydrogen bonding of its O to the face's H", "shortest_distances_Å": {"its O to the face's H": 2.02}, "height_of_its_Ru_above_the_undisturbed_layer's_highest_heavy_atom_Å": -1.9, "bader_charge_of_the_bound_molecule_e": -0.43, "notes_on_the_results": {"doubts": ["The bound precursor is partly or wholly an ion, with no bond to the face or the layer. Such ions repel, so this binding holds only for about one to a cell, and doesn't show that they would fill the sites.", "The precursor binds less strongly here than on the full layer. That layer's pose was tried here too, less the missing molecule, and did worse than there."]}}, "reactions": [{"sort": "a reaction in which the face's Si–N bond parts", "equation": "RuO₄ → RuO₄*, with new covalent bonds"}, {"sort": "an attack at a C–H bond of the inhibitor's, whose carbon is bonded to C", "equation": "[C₄H₁₀N]H* + RuO₄ → [C₄H₁₀N]ORuO₂(OH)*", "outcome": "It was proposed on the full layer, and DFT began from that layer's structures less the missing molecule, since the search here had found nothing as low. DFT converged a saddle.", "doubts": ["Its way in between the inhibitors wasn't followed all the way from the gas, and may have a higher point.", "Some of these results are doubtful; see the notes after them."], "values": [{"quantity": "energy of the saddle, from the layer and the gas apart", "eV": {"r²SCAN+rVV10": 0.04, "HSE06-D3(BJ)": 0.07, "optB88-vdW": 0.07, "rev-vdW-DF2": 0.16}, "agreement": "The slab's 4 methods with dispersion agree on the sign, and span 0.12 eV, about a value near zero."}, {"quantity": "barrier, from the bound precursor to the saddle", "eV": {"r²SCAN+rVV10": 1.0, "HSE06-D3(BJ)": 0.86, "optB88-vdW": 1.09, "rev-vdW-DF2": 1.0}, "agreement": "The slab's 4 methods with dispersion span 0.23 eV, or 23% of r²SCAN+rVV10's value."}, {"quantity": "reaction energy with all the products on the surface, from the layer and the gas apart", "eV": {"r²SCAN+rVV10": -2.23, "HSE06-D3(BJ)": -2.9, "optB88-vdW": -1.93, "rev-vdW-DF2": -1.81}, "agreement": "The slab's 4 methods with dispersion agree on the sign, and span 1.09 eV, or 49% of r²SCAN+rVV10's value."}], "states": [{"state": "the reaction's top", "energy_eV": 0.04, "lengths_Å": {"H115–O123": 1.16, "C107–O124": 2.63, "C107–H115": 1.41}, "height_of_its_Ru_above_the_undisturbed_layer's_highest_heavy_atom_Å": -0.9, "bonded_neighbours_Å": {"C107": "H114 1.09, C108 1.51, C106 1.51", "H115": "O123 1.16", "O123": "H115 1.16, Ru122 1.80", "O124": "Ru122 1.74"}, "bader_charges_e": {"C107": -0.07, "H115": 0.39, "O123": -0.81, "O124": -0.74}, "moments_muB": {"cell": 0.0, "Ru122": 0.14, "C107": -0.13, "O124": 0.11}, "gap_eV": {"r²SCAN+rVV10": 0.08, "HSE06-D3(BJ)": 0.79}, "dipole_e_Å": 0.43}, {"state": "the products on the surface", "energy_eV": -2.23, "lengths_Å": {"H115–O123": 0.96, "C107–O124": 1.43, "C107–H115": 3.93}, "height_of_its_Ru_above_the_undisturbed_layer's_highest_heavy_atom_Å": -0.8, "bonded_neighbours_Å": {"C107": "H114 1.10, O124 1.43, C106 1.52, C108 1.54", "H115": "O123 0.96", "O123": "H115 0.96, Ru122 1.94", "O124": "C107 1.43, Ru122 1.89"}, "bader_charges_e": {"C107": 0.52, "H115": 0.55, "O123": -1.03, "O124": -0.98}, "gap_eV": {"r²SCAN+rVV10": 0.34, "HSE06-D3(BJ)": 1.39}, "dipole_e_Å": 0.41}], "positions_Å": {"the reaction's top": "N103 0.96 1.73 14.95; C106 5.79 0.44 19.16; C107 4.87 -0.19 18.14; C108 5.56 -1.05 17.11; H114 3.98 -0.65 18.57; H115 4.39 1.07 17.74; Ru122 2.67 2.01 16.49; O123 4.03 2.17 17.66; O124 2.97 0.30 16.39; O125 1.35 2.47 17.46; O126 3.36 2.91 15.21"}, "notes_on_the_results": {"doubts": ["Its saddle wasn't followed down to the reactants and the products."]}}], "not_searched": ["The clean face's reaction N–H* + RuO₄ → N–RuO₃(OH)* wasn't searched here."], "rates": {"celsius": [150, 250, 350], "gas_pressure_Pa": 10, "log10_collisions_with_a_site_per_second": [4.3, 4.3, 4.2], "the_whole_molecule": {"vibrations": "estimated", "entropy_of_adsorption_J_per_mol_K_at_250_C_and_1_bar": -141, "desorption": {"log10_prefactor_per_second_at_250_C": 15.4, "arrhenius_activation_energy_eV_at_250_C": {"r²SCAN+rVV10": 0.85, "rev-vdW-DF2": 0.73, "optB88-vdW": 0.91, "HSE06-D3(BJ)": 0.68}, "log10_rate_constant_per_second": {"r²SCAN+rVV10": [5.3, 7.2, 8.5], "rev-vdW-DF2": [6.7, 8.3, 9.5], "optB88-vdW": [4.5, 6.6, 8.0], "HSE06-D3(BJ)": [7.3, 8.8, 9.9], "spread": [2.8, 2.2, 1.9]}}, "log10_share_of_sites_taken_if_it_did_not_react": {"r²SCAN+rVV10": [-1.0, -3.0, -4.3], "rev-vdW-DF2": [-2.4, -4.1, -5.2], "optB88-vdW": [-0.4, -2.4, -3.8], "HSE06-D3(BJ)": [-3.0, -4.6, -5.7], "spread": [2.6, 2.2, 1.9]}}, "reactions": [{"equation": "RuO₄ → RuO₄*, with new covalent bonds"}, {"equation": "[C₄H₁₀N]H* + RuO₄ → [C₄H₁₀N]ORuO₂(OH)*, where the inhibitor's group is in square brackets", "vibrations": "calculated and estimated", "over_its_transition_state_from_the_bound_molecule": {"log10_prefactor_per_second_at_250_C": 11.2, "arrhenius_activation_energy_eV_at_250_C": {"r²SCAN+rVV10": 0.87, "rev-vdW-DF2": 0.86, "optB88-vdW": 0.96, "HSE06-D3(BJ)": 0.73}, "log10_rate_constant_per_second": {"r²SCAN+rVV10": [0.9, 2.8, 4.2], "rev-vdW-DF2": [0.9, 2.8, 4.2], "optB88-vdW": [-0.2, 1.9, 3.4], "HSE06-D3(BJ)": [2.5, 4.1, 5.3], "spread": [2.7, 2.2, 1.9]}}, "log10_reverse_rate_constant_per_second": {"r²SCAN+rVV10": [-12.7, -7.8, -4.5], "rev-vdW-DF2": [-9.0, -4.8, -2.0], "optB88-vdW": [-9.4, -5.2, -2.2], "HSE06-D3(BJ)": [-21.0, -14.5, -10.1], "spread": [12.0, 9.7, 8.1]}, "log10_chance_that_a_colliding_molecule_reacts_before_it_leaves": {"r²SCAN+rVV10": [-4.4, -4.4, -4.4], "rev-vdW-DF2": [-5.8, -5.5, -5.3], "optB88-vdW": [-4.8, -4.7, -4.6], "HSE06-D3(BJ)": [-4.8, -4.7, -4.6], "spread": [1.4, 1.1, 0.9]}, "log10_rate_per_site_per_second_if_it_were_the_only_reaction": {"r²SCAN+rVV10": [-0.2, -0.2, -0.2], "rev-vdW-DF2": [-1.5, -1.3, -1.1], "optB88-vdW": [-0.7, -0.4, -0.4], "HSE06-D3(BJ)": [-0.5, -0.4, -0.4], "spread": [1.3, 1.1, 0.9]}}]}, "notes_on_the_results": {"doubts": ["The precursor reacts much more slowly here than on the full layer. That layer's easiest path was tried here too, less the missing molecule, and did worse than there. A real gap has full layer around it, so this doesn't show that it blocks better.", "D3's coefficients for Ru switch near these structures, by a step of about 0.09 eV for each such atom, so HSE06-D3(BJ)'s values are less sure."]}}, "run_times": ["annealing of the layer with the learned potential PET-MAD and D3(BJ), 2 runs (121 to 137 atoms): 511 to 518 s each on 16 vCPUs (AMD EPYC).", "search for the precursor's poses on the layer with the learned potential PET-MAD and D3(BJ), 2 runs (126 to 142 atoms): 641 to 838 s each on 16 vCPUs (AMD EPYC).", "search for the precursor's reaction in the layer with the learned potential PET-MAD and D3(BJ), 4 runs (126 to 142 atoms): 1,454 to 2,957 s each on 16 vCPUs (AMD EPYC).", "r²SCAN+rVV10 relaxation of a molecule in the DFT code, with the learned potential PET-MAD choosing the steps (5 atoms): 27 s on 8 vCPUs (AMD EPYC).", "r²SCAN+rVV10 single point of a molecule in the DFT code, with a search for lower electronic states (5 atoms): 35 s on 8 vCPUs (AMD EPYC).", "r²SCAN+rVV10 relaxation, with the learned potential PET-MAD choosing the steps, 29 runs (121 to 142 atoms): 18 to 1,820 s each on 16 vCPUs (AMD EPYC, Intel Xeon).", "anneals by molecular dynamics, and relaxations with a learned potential, and not DFT, 9 runs (126 to 142 atoms): 117 to 211 s each on one shared H100.", "r²SCAN+rVV10 single point, with a search for lower electronic states, 21 runs (121 to 142 atoms): 37 to 1,176 s each on 16 vCPUs (AMD EPYC, Intel Xeon).", "r²SCAN+rVV10 held relaxation, with the learned potential PET-MAD choosing the steps (142 atoms): 1,334 s on 16 vCPUs (Intel Xeon).", "r²SCAN+rVV10 search for a saddle in the DFT code, with the learned potential PET-MAD choosing the steps, 9 runs (126 to 142 atoms): 114 to 1,804 s each on 16 vCPUs (AMD EPYC, Intel Xeon).", "rev-vdW-DF2 single point, with a search for lower electronic states, 4 runs (121 to 137 atoms): 28 to 119 s each on 16 vCPUs (AMD EPYC, Intel Xeon).", "optB88-vdW single point, with a search for lower electronic states, 4 runs (121 to 137 atoms): 29 to 101 s each on 16 vCPUs (AMD EPYC, Intel Xeon).", "HSE06-D3(BJ) single point, with a search for lower electronic states, 3 runs (126 to 137 atoms): 368 to 867 s each on 16 vCPUs (Intel Xeon).", "rev-vdW-DF2 single point of a molecule in the DFT code, with a search for lower electronic states (5 atoms): 14 s on 8 vCPUs (AMD EPYC).", "optB88-vdW single point of a molecule in the DFT code, with a search for lower electronic states (5 atoms): 13 s on 8 vCPUs (AMD EPYC).", "HSE06-D3(BJ) single point of a molecule in the DFT code, with a search for lower electronic states (5 atoms): 16 s on 8 vCPUs (AMD EPYC).", "rev-vdW-DF2 single points on 4 structures in the DFT code, with a search for lower electronic states (142 atoms): 404 s on 16 vCPUs (AMD EPYC).", "optB88-vdW single points on 4 structures in the DFT code, with a search for lower electronic states (142 atoms): 492 s on 16 vCPUs (AMD EPYC).", "HSE06-D3(BJ) single points on 4 structures in the DFT code, with a search for lower electronic states (142 atoms): 3,266 s on 16 vCPUs (AMD EPYC).", "r²SCAN+rVV10 force constants by finite differences in the DFT code, 7 runs (121 to 142 atoms): 327 to 2,845 s each on 16 vCPUs (AMD EPYC, Intel Xeon).", "r²SCAN+rVV10 force constants by finite differences in the DFT code (5 atoms): 96 s on 8 vCPUs (AMD EPYC).", "HSE06-D3(BJ) single point, with a search for lower electronic states (121 atoms): 15 s on one H100.", "rev-vdW-DF2 single points on 5 structures in the DFT code, with a search for lower electronic states (126 atoms): 1,217 s on 16 vCPUs (Intel Xeon).", "optB88-vdW single points on 5 structures in the DFT code, with a search for lower electronic states (126 atoms): 1,243 s on 16 vCPUs (Intel Xeon).", "HSE06-D3(BJ) single points on 5 structures in the DFT code, with a search for lower electronic states (126 atoms): 2,553 s on 16 vCPUs (AMD EPYC)."]}